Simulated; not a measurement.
{"formula": "TlCrO3", "space_group": "Pnma", "property": "band gap", "method": {"name": "HSE06, without phonons or spin–orbit coupling, but for the values that name the coupling", "program": "dft", "known_error": "In our tests on 44 magnetic insulators of 3d metals, HSE06 missed the measured gap, mostly an edge of absorption, by 0.7 eV on average, and was usually too wide."}, "notes": ["HSE06 can hold up moments and open a false gap in a compound that is really a metal, as many with one d electron or a mixed valence are.", "That is with the moments along c, and is only an estimate, since a magnet's band edges may be other states in the two methods.", "Coordinates of k are in the reciprocal axes of the conventional cell.", "The remaining notes are on the crystal's structure and ground state.", "r²SCAN+U can choose the wrong magnetic order, or give one to a crystal that really has none."], "values": {"band_gap_eV": 1.4, "gap_type": "indirect", "valence_top_at": "zone-boundary point k = (0.5, 0, 0.5)", "conduction_bottom_at": "Γ", "least_direct_gap_eV": 1.69, "least_direct_gap_at": "Γ", "band_gap_with_spin_orbit_eV": 1.41, "sizes_of_the_largest_moments_within_atomic_spheres_μB": {"Cr": 2.45}}, "measured": ["Measured: ordered moment 2.46 μB (for Cr, 1.5 K, neutron powder diffraction).", "Measured: ordered moment 2.46 μB (for Cr, at 1.5 K, by neutron diffraction, on a polycrystal)."], "structure": {"cell": {"a": 5.43, "b": 7.675, "c": 5.323}, "sites": [["Tl", "4c", 0.0477, 0.25, 0.4853], ["Cr", "4a", 0, 0, 0], ["O", "4c", 0.4525, 0.25, 0.6068], ["O", "8d", 0.2014, 0.5571, 0.699]], "relaxed_in": "r²SCAN+U (U = 1 eV on Cr)", "starting_structure": "a calculated one from the Materials Project"}, "ground_state": {"method": "r²SCAN+U", "program": "dft", "energy_above_hull_meV_per_atom": 50, "band_gap_eV": 0.49, "band_gap_with_spin_orbit_eV": 0.5, "magnetic_order": "antiferromagnetic"}, "notes_on_the_results": {"notes": ["The gap with spin–orbit coupling is HSE06's, plus the 0.01 eV that the coupling adds to the gap in r²SCAN+U on this structure."]}, "run_times": {"this_property": ["HSE06 single point with band energies (20 atoms, 32 k-points, bands at 1 k-point, spin-polarised): 52 s on 16 vCPUs (AMD EPYC)."]}}